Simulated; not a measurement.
{"formula": "Rh3In3Ga", "space_group": "R-3m", "property": "plasma frequency and Fermi velocity", "method": {"name": "r²SCAN", "program": "The DFT code and BoltzTraP2 26.3.1", "known_error": "In our tests on 28 metals, its plasma frequencies missed the measured ones by 13% in the median and were mostly too high, most of all in the magnets Fe and FeSn, at 1.7 and 2.6 times the measured."}, "notes": ["BoltzTraP2 interpolated the bands from 489 irreducible k-points. The sums over the Fermi surface are at 300 K, without spin–orbit coupling. The plasma frequency is Drude's, unscreened. All electrons are taken to have one mean free path λ, which isn't calculated. Correlations that make electrons heavier are left out."], "structure": {"cell": {"a": 8.781, "c": 5.543}, "sites": [["Rh", "9d", 0.5, 0, 0.5], ["In", "9e", 0.5, 0, 0], ["Ga", "3a", 0, 0, 0]], "relaxed_in": "r²SCAN", "starting_structure": "a calculated one from the Alexandria database"}, "values": {"plasma_frequency_eV": 3.83, "rms_fermi_velocity_1e5_m_per_s": 4.2, "resistivity_times_mean_free_path_1e-16_ohm_m2": 16.5, "lowest_plasma_frequency_eV": 3.79, "highest_plasma_frequency_eV": 3.85, "resistivity_times_mean_free_path_along_best_axis_1e-16_ohm_m2": 16.5, "resistivity_times_mean_free_path_along_worst_axis_1e-16_ohm_m2": 16.5}, "ground_state": {"method": "r²SCAN", "program": "dft", "energy_above_hull_meV_per_atom": 83, "magnetic_order": "none"}, "notes_on_the_results": {"notes": ["The plasma frequency is 3.85 eV in the ab plane and 3.79 along c, with a root mean square of 3.83. On their own k-mesh, these sums have 0.56 states per eV and atom at the Fermi level."]}, "run_times": {"this_property": ["r²SCAN single point with band energies, 2 runs (7 atoms, 448 k-points): 13 s (bands at 85 k-points) and 22 s (bands at 189 k-points) on 4 vCPUs (AMD EPYC).", "r²SCAN single point with band energies, 3 runs (7 atoms, 448 k-points): from 11 s (bands at 489 k-points) to 13 s (bands at 320 k-points) on 16 vCPUs, summing to 36 s.", "BoltzTraP2, band interpolation and Boltzmann transport, 3 runs (7 atoms, 4 bands): from 8 s (189 irreducible k-points) to 10 s (489 irreducible k-points) on 4 vCPUs (Intel Xeon), summing to 27 s.", "Together these used 14 vCPU-minutes."]}}